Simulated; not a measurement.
{"formula": "In2SnAs3", "space_group": "Imm2", "property": "optical response and colour of a metal", "method": {"name": "r²SCAN+rVV10", "program": "dft", "known_error": "In our tests on 21 metals, its reflectance near 633 nm missed the measured one by 4 percentage points in the median, but by 19 to 28 in copper, TiN and AuAl₂, and in an earlier test by 38 in VN."}, "notes": ["The spectrum is that of independent particles, without local fields or spin–orbit coupling. The free electrons' damping isn't calculated, but taken as 0.1 eV. The transitions between bands are smeared by 0.1 eV, and their lifetimes, which would smooth peaks and dips, are left out.", "A reflectance is a flat surface's at normal incidence, and the colour is that of its mirror reflection in daylight. They and ε are means over polarisations. The film is free-standing and has that mean ε, and the sunlight is AM1.5G. The sphere is far smaller than the wavelength, and a value for a range is a mean over photon energy.", "The lowest plasmon is taken as the first energy at which ε₁ rises through zero with an ε₂ under 2, or under 5 if that zero is sharp. The strongest peak of energy loss can lie far higher."], "values": {"unscreened_plasma_energy_of_free_electrons_eV": 3.63, "least_unscreened_plasma_energy_over_polarisations_eV": 1.37, "polarisation_of_plasmon_and_onset": "along a", "lowest_plasmon_eV": 1.54, "interband_onset_eV": 0.53, "width_of_clear_window_above_plasmon_eV": 0.0, "reflectance_percent": {"450 nm": 37, "550 nm": 37, "633 nm": 33, "650 nm": 32}, "permittivity_at_633_nm": {"ε1": 12, "ε2": 5.7}, "interband_ε2": {"0.5 eV": 2.8, "0.75 eV": 4.3, "1 eV": 10, "1.25 eV": 2.7, "1.5 eV": 2.0, "2 eV": 6.1, "3 eV": 10, "5 eV": 10}, "colour_CIELAB": {"L*": 67, "a*": -3, "b*": 0, "C*": 3}, "sunlight_absorbed_by_an_opaque_piece_percent": 61, "daylight_through_a_10_nm_film_percent": 40, "width_of_hyperbolic_range_eV": 0.44, "absorption_of_a_small_sphere_in_water_um2_per_um3": {"400 to 700 nm": 8.8, "700 to 1350 nm": 7.7}, "mean_interband_ε2_from_800_to_2500_nm": 4.5}, "structure": {"cell": {"a": 4.795, "b": 12.655, "c": 5.628}, "sites": [["In", "4d", 0, 0.3348, 0], ["Sn", "2a", 0, 0, 0.0156], ["As", "2b", 0, 0.5, 0.7109], ["As", "4d", 0, 0.1647, 0.7245]], "relaxed_in": "r²SCAN+rVV10", "starting_structure": "a calculated one from the Alexandria database"}, "ground_state": {"method": "r²SCAN+rVV10", "program": "dft", "energy_above_hull_meV_per_atom": 96, "magnetic_order": "none"}, "notes_on_the_results": {"notes": ["The free electrons' plasma energy is 3.63 eV (5.8 along a, 1.4 along b and 1.9 along c). The plasmon is given for light polarised along a, where the crystal conducts best. With the transitions between bands, the lowest plasmon lies at 1.54 eV, where that polarisation's ε₁ rises through zero and ε₂, with the free electrons' part, is 2.5. With such a loss a zero counts only if its width is under a fifth of its energy, and this one's width is 0.17 eV, which depends on the assumed damping. By axis, the lowest plasmons are: 1.54 eV along a, none under 8 eV (a zero at 0.30 eV is too damped) along b and 0.48 eV along c.", "Up to 8 eV, the mean ε₂ of the transitions between bands has local peaks of 10 at 1.0 eV and 19 at 4.0 eV. For light polarised along a, the ε₂ of the transitions between bands first reaches 1 at 0.53 eV. It is over 1 at the plasmon, so no clear window, in which it would stay under 1, opens there.", "At 633 nm, depending on the polarisation, it reflects 30% along a, 35% along b and 35% along c, a contrast of 5 points.", "Between 0.5 and 5 eV, a small sphere of it in water absorbs with its most prominent peak at 1.43 eV, where its cross-section for each volume is 25 μm² per μm³ and ε is −3.6 + 2.2i for the polarisation that absorbs most. By 5 eV that cross-section has risen further, to 53. The sphere's plasmon needs ε₁ near −3.5 and a small ε₂.", "From 0.53 eV to 0.97 eV the crystal is hyperbolic: ε₁ is negative for one polarisation and positive for another, and in both larger in size than ε₂. The loss matters least at 0.70 eV, where ε is −53 + 14i along a, 11 + 5.4i along b and 9.9 + 3.2i along c. Its lower end is set by the positive ε₁, and just beyond it ε is 8.5 + 8.6i along b. Its upper end is set by the positive ε₁, and just beyond it ε is 13 + 14i along c. The next widest such range is from 1.08 to 1.47 eV."]}, "run_times": {"this_property": ["r²SCAN+rVV10 single point with independent-particle optics (6 atoms, 432 k-points, 92 bands, k·p interpolation between the k-points): 85 s on 4 vCPUs (AMD EPYC)."]}}